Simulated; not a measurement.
{"formula": "C7H11N3O4", "space_group": "P2_1", "property": "electric field gradients and quadrupole couplings", "method": {"name": "r²SCAN+rVV10", "program": "dft", "known_error": "In our tests on 74 crystals, 83 quadrupole couplings of various elements lay typically 10% from the measured ones, and within 25% four times in five, though small ones can be far off."}, "notes": ["The gradients are for atoms at rest. Vzz is the tensor's principal value of largest size. A coupling is the size of eQVzz/h, for the isotope's tabulated quadrupole moment Q (Stone, IAEA, INDC(NDS)-0833, 2021). A site's number counts its element's sites in the structure's order.", "Our tests had no ²H, and no ¹⁴N in a molecule. Where water or a CH₃, NH₃ or NH₄ group turns, a measured coupling is an average, and can be far smaller.", "The remaining notes are on the crystal's structure and ground state.", "In a crystal of molecules, the gap in r²SCAN+rVV10 was typically 35 to 45% narrower than by G₀W₀ in our tests."], "caution": "Some of these results are doubtful; see the notes after them.", "values": {"sites": {"C1": {"Vzz_1e21_V_per_m2": 0.81, "asymmetry": 0.38}, "C2": {"Vzz_1e21_V_per_m2": 3.83, "asymmetry": 0.14}, "C3": {"Vzz_1e21_V_per_m2": 3.44, "asymmetry": 0.43}, "C4": {"Vzz_1e21_V_per_m2": 3.96, "asymmetry": 0.09}, "C5": {"Vzz_1e21_V_per_m2": 2.76, "asymmetry": 0.86}, "C6": {"Vzz_1e21_V_per_m2": -3.61, "asymmetry": 0.99}, "C7": {"Vzz_1e21_V_per_m2": 5.1, "asymmetry": 0.03}, "H1": {"Vzz_1e21_V_per_m2": 2.71, "asymmetry": 0.07, "isotope": "2H", "quadrupole_coupling_size_MHz": 0.187, "highest_NQR_line_MHz": 0.143}, "H2": {"Vzz_1e21_V_per_m2": 2.79, "asymmetry": 0.02, "isotope": "2H", "quadrupole_coupling_size_MHz": 0.193, "highest_NQR_line_MHz": 0.146}, "H3": {"Vzz_1e21_V_per_m2": 2.57, "asymmetry": 0.06, "isotope": "2H", "quadrupole_coupling_size_MHz": 0.177, "highest_NQR_line_MHz": 0.136}, "H4": {"Vzz_1e21_V_per_m2": 2.59, "asymmetry": 0.05, "isotope": "2H", "quadrupole_coupling_size_MHz": 0.179, "highest_NQR_line_MHz": 0.137}, "H5": {"Vzz_1e21_V_per_m2": 2.84, "asymmetry": 0.03, "isotope": "2H", "quadrupole_coupling_size_MHz": 0.196, "highest_NQR_line_MHz": 0.149}, "H6": {"Vzz_1e21_V_per_m2": 2.8, "asymmetry": 0.04, "isotope": "2H", "quadrupole_coupling_size_MHz": 0.193, "highest_NQR_line_MHz": 0.147}, "H7": {"Vzz_1e21_V_per_m2": 2.73, "asymmetry": 0.1, "isotope": "2H", "quadrupole_coupling_size_MHz": 0.189, "highest_NQR_line_MHz": 0.147}, "H8": {"Vzz_1e21_V_per_m2": 3.56, "asymmetry": 0.14, "isotope": "2H", "quadrupole_coupling_size_MHz": 0.246, "highest_NQR_line_MHz": 0.193}, "H9": {"Vzz_1e21_V_per_m2": 2.61, "asymmetry": 0.05, "isotope": "2H", "quadrupole_coupling_size_MHz": 0.18, "highest_NQR_line_MHz": 0.138}, "H10": {"Vzz_1e21_V_per_m2": 2.8, "asymmetry": 0.1, "isotope": "2H", "quadrupole_coupling_size_MHz": 0.194, "highest_NQR_line_MHz": 0.15}, "H11": {"Vzz_1e21_V_per_m2": 2.76, "asymmetry": 0.1, "isotope": "2H", "quadrupole_coupling_size_MHz": 0.191, "highest_NQR_line_MHz": 0.148}, "O1": {"Vzz_1e21_V_per_m2": -18.7, "asymmetry": 0.7, "isotope": "17O", "quadrupole_coupling_size_MHz": 11.6, "highest_NQR_line_MHz": 3.21}, "O2": {"Vzz_1e21_V_per_m2": 15.5, "asymmetry": 0.32, "isotope": "17O", "quadrupole_coupling_size_MHz": 9.6, "highest_NQR_line_MHz": 2.82}, "O3": {"Vzz_1e21_V_per_m2": 16.0, "asymmetry": 0.99, "isotope": "17O", "quadrupole_coupling_size_MHz": 9.89, "highest_NQR_line_MHz": 2.62}, "O4": {"Vzz_1e21_V_per_m2": -14.0, "asymmetry": 0.06, "isotope": "17O", "quadrupole_coupling_size_MHz": 8.65, "highest_NQR_line_MHz": 2.59}, "N1": {"Vzz_1e21_V_per_m2": 5.06, "asymmetry": 0.62, "Vzz_axis": "at 89° to its shortest bond (to N)", "isotope": "14N", "quadrupole_coupling_size_MHz": 2.5, "highest_NQR_line_MHz": 2.26}, "N2": {"Vzz_1e21_V_per_m2": 1.36, "asymmetry": 0.89, "Vzz_axis": "at 62° to its shortest bond (to N)", "isotope": "14N", "quadrupole_coupling_size_MHz": 0.674, "highest_NQR_line_MHz": 0.655}, "N3": {"Vzz_1e21_V_per_m2": 9.5, "asymmetry": 0.4, "Vzz_axis": "at 18° to its shortest bond (to N)", "isotope": "14N", "quadrupole_coupling_size_MHz": 4.69, "highest_NQR_line_MHz": 3.99}}}, "structure": {"cell": {"a": 4.472, "b": 9.732, "c": 10.308, "beta": 91.51}, "sites": [["C", "2a", 0.0619, 0, 0.2742], ["C", "2a", 0.0184, 0.6398, 0.7806], ["C", "2a", 0.1249, 0.6633, 0.0958], ["C", "2a", 0.2138, 0.6288, 0.902], ["C", "2a", 0.2474, 0.7574, 0.9879], ["C", "2a", 0.354, 0.6163, 0.1958], ["C", "2a", 0.4206, 0.172, 0.6015], ["H", "2a", 0.074, 0.2022, 0.8575], ["H", "2a", 0.1777, 0.9406, 0.2012], ["H", "2a", 0.184, 0.1971, 0.1957], ["H", "2a", 0.0861, 0.8373, 0.9614], ["H", "2a", 0.2095, 0.0092, 0.3597], ["H", "2a", 0.1393, 0.4443, 0.6988], ["H", "2a", 0.1939, 0.1673, 0.6373], ["H", "2a", 0.4476, 0.3924, 0.045], ["H", "2a", 0.4269, 0.5782, 0.8824], ["H", "2a", 0.4423, 0.2547, 0.5317], ["H", "2a", 0.4805, 0.074, 0.5586], ["O", "2a", 0.0569, 0.5569, 1.0036], ["O", "2a", 0.3694, 0.7043, 0.2944], ["O", "2a", 0.4681, 0.3123, 0.9888], ["O", "2a", 0.4949, 0.013, 0.8122], ["N", "2a", 0.0393, 0.4173, 0.4046], ["N", "2a", 0.0637, 0.8221, 0.6421], ["N", "2a", 0.193, 0.7209, 0.6855]], "relaxed_in": "r²SCAN+rVV10", "starting_structure": "a measured one from the Crystallography Open Database"}, "ground_state": {"method": "r²SCAN+rVV10", "program": "dft", "energy_above_hull_meV_per_atom": 355, "magnetic_order": "none"}, "notes_on_the_results": {"notes": ["By Löwdin's projections, N1's p orbital along the axis of Vzz holds 1.03 electrons, and the two across it 1.26 each on average; N2's p orbital along the axis of Vzz holds 1.16 electrons, and the two across it 1.17 each on average; N3's p orbital along the axis of Vzz holds 1.00 electrons, and the two across it 1.42 each on average. These counts move charge from anions to cations, so they compare only between sites with like neighbours, and to about 0.03 electron. In our tests such counts followed large changes of a gradient, but not always those of about 10%.", "Where the asymmetry is near 1, Vzz's sign and axis say little.", "The remaining notes are on the crystal's structure and ground state.", "Its volume ends 8% smaller than in the measured structure from which it began. The calculation leaves out thermal and zero-point expansion."]}, "run_times": {"this_property": ["r²SCAN+rVV10 single point with electric field gradients (50 atoms, 84 k-points): 16 s on 16 vCPUs (AMD EPYC).", "r²SCAN+rVV10 single point (50 atoms, 84 k-points): 29 s on 16 vCPUs (AMD EPYC).", "Together these used 12 vCPU-minutes."]}}